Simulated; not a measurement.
{"reaction": "[Ru(H₂O)₆]²⁺ + C₂H₇NO ⇌ [Ru(C₂H₇NO)(H₂O)₄]²⁺ + 2 H₂O", "what": "Binding of C₂H₇NO, to give Ru(II) with 1 × ethanolamine, at a net charge of +2", "ligand": {"name": "ethanolamine", "as_a_neutral_molecule": "C₂H₇NO", "SMILES_without_its_movable_protons,_and_with_its_donors_numbered": "[NH2:1]CC[O-:2]"}, "about": "An equilibrium in water at 25 °C and infinite dilution, of the sort that decides what wet etches, cleans and polishes dissolve and keep in solution. A complex here has one central atom, and is given in its lowest form found, with whatever number of bound waters that has. Ions and ligands are crossed to fill series, so many of these species would really precipitate, polymerise or react further, or form too slowly to be seen, and none of that is considered.", "series": ["Binding of C₂H₇NO, to give M(II) with 1 × ethanolamine, at a net charge of +2", "Binding of L, with a charge of 0, to give Ru(II) with 1 × L, at a net charge of +2", "Binding of C₂H₇NO, to give Ru(II) with n × ethanolamine, at a net charge of +2"], "method": {"solvent": "There are two models of the water, both inside a continuum. The fuller one gives each solute 12 explicit outer waters, beyond any that are bound to its centre. The other has no outer waters. The continuum has no hydrogen bonds, and hydrates small or highly charged ions too weakly, so without outer waters a reaction that neutralises charge is often too favourable by many powers of ten.", "structures": "The learned potential OrbMol-v2, with a cheap continuum and corrections from DFT, searched the number of bound waters, the donors, the protons' places, the shape and the conformation. The lowest forms were then relaxed in B3LYP-D4 by PySCF, in C-PCM water with SMD's radii, with def2-SVP on H to F, def2-TZVP on heavier atoms (less the main groups' f functions), and diffuse functions on N, chalcogens and halogens. They were ranked by their free energy in ωB97M-V, the main method, less 8 kJ/mol for each bound water, which is our estimate of its gain from outer waters. The lowest was given outer waters, as were any close second and any likely form with one or two more bound waters, which may last only among outer ones. The lowest of those was then taken, by that method and the potential's vibrations, or by DFT's own where those were in doubt. It's used in every method. The model with no outer waters uses the form from which that cluster was begun, which needn't be its own lowest. Except under its clusters, a species is described below as it is with no outer waters.", "outer_waters": "The learned potential searched about 250 arrangements of the outer waters on that form, and B3LYP-D4 relaxed the whole of the likeliest cluster in which the solute keeps its protons and ligands. Its vibrations are from one-sided differences of DFT's forces, less the potential's estimate of their anharmonic error. A solute X has the chemical potential of X(H₂O)₁₂, less that of (H₂O)₁₂ at a twelfth of the liquid's concentration. One minimum so stands for the liquid's many arrangements. Bound waters may come off as it relaxes, which leaves more than 12 outer ones, and those further ones are subtracted at water's own chemical potential. The solute's conformation isn't searched again among the waters, so it may keep an inner hydrogen bond that they would really open. A free ligand, or an ion with only water's ligands, usually has the mean of two or three independent searches. Any CCSD(T) value with outer waters is ωB97M-V's, plus what CCSD(T) changes in the reaction without them, in which each proton is for this counted as H₃O⁺ less H₂O. There is none if a species has another form among the waters.", "free_energies": "All methods share the terms for nuclear motion: a rigid rotor with B3LYP-D4's unscaled harmonic vibrations, from differences of its forces, with Grimme's free-rotor entropy for modes under about 100 cm⁻¹. Small imaginary wavenumbers, which waters' nearly free turns often give, count as real. The terms include the spin's multiplicity and the symmetry number, which for a complex and its clusters is that of its donors on the nearest ideal polyhedron, halved if it's chiral and its ligand isn't. A linear complex has the whole molecule's, if that is larger. Other forms, conformers and orbital degeneracy aren't counted. Solutes are at 1 mol/L, and water is the pure liquid.", "energies": "Final energies are single points by PySCF, in the def2-TZVPD basis with density fitting, in SMD's continuum of water at 25 °C, with SMD18's radii for Br and I and at least 2 Å for each metal. Elements past Kr have def2's scalar-relativistic core potentials, and there is no other relativity, no spin–orbit coupling and no counterpoise correction. The second continuum is C-PCM, with 1.2 times the van der Waals radii (1.32 Å for H, and at least 2.4 Å for metals) and no surface tensions. The values in a vacuum are on the same structures. There most ions with two or more negative charges don't bind their last electrons, which only the basis holds in. CCSD(T) is a composite estimate of its basis limit in a vacuum, with ωB97M-V's solvation energy added: Hartree–Fock in quadruple zeta, MP2's correlation extrapolated from triple and quadruple zeta (both by PySCF), and Psi4's DLPNO-CCSD(T) less its local MP2 in triple zeta, with its normal cut-offs, but for a tight one on pairs and looser ones on triples. The bases are jun-cc-pV(n+d)Z for H, B to F and Al to Cl, cc-pwCVnZ for the d block, and aug-cc-pwCVnZ less its highest diffuse shell for the heavier p block, with core potentials from Cu on. The d block's outer cores and the heavier p block's d shells are correlated, and other cores are frozen. On 14 small reactions of ours, the local approximation was 0.014 eV (0.6% of their mean size) from canonical CCSD(T) on average, and at most 0.04 eV (3%), and bound every complex a little too weakly. ", "water": "With outer waters, a water molecule's chemical potential is the step from (H₂O)₁₂ to (H₂O)₁₃, by the means of about 16 searches of each. Without them, it's that of one molecule in the continuum, at 55.34 mol/L.", "properties": "Charges, spins and Wiberg's bond orders are of ωB97M-V's orbitals in SMD, in intrinsic atomic orbitals that are built on the free atoms' Hartree–Fock orbitals. The frontier levels are that calculation's too, where the lowest empty one is often a diffuse state, and the dipole is about the centre of mass.", "tests": "Of 464 species that were searched again with twice the starts, 13 came out over 14 kJ/mol lower with outer waters, which is 2.5 powers of ten in a constant, and 13 as much higher. The largest fall was 25 kJ/mol. Of 925 searches of outer waters on ions that had several, 1 ended over 25 kJ/mol above their middle one, or the lower of two. Such a stray is left out, but wouldn't be noticed in a complex with a ligand, which nearly always has only one. In 189 reactions with no outer waters, ωB97M-V/def2-QZVPPD was 2.9 kJ/mol from the main method on average (4.2% of their free energies' mean size). In 189 reactions with no outer waters, ωB97M-V by Psi4 was 0.9 kJ/mol from the main method on average (1.3% of their free energies' mean size).", "runs": "The runs below include those on rival forms, whose warnings needn't apply to the forms that are used."}, "doubts": ["Some of these results are doubtful; see the notes after them."], "results": [{"model": "with 12 outer waters", "equation": "[Ru(H₂O)₆]²⁺ + C₂H₇NO ⇌ [Ru(C₂H₇NO)(H₂O)₄]²⁺ + 2 H₂O", "known_error": "Against 553 binding constants that were measured, or follow from measured constants, ωB97M-V's values with 12 outer waters were 2.5 powers of ten off on average (50% of their mean size), with a mean error of +1.8. The other methods' average misses were: PBE0-D3(BJ) 3.3, r²SCAN-D4 2.9, CCSD(T) 2.5 (on 131). Between like-charged cases that differ only in the ion or the ligand, the 2741 changes were off by 67% of their measured mean size, and 92% of the 1754 of a power of ten or more had the right sign. Within one oxidation state, the 2708 changes were off by 67% of their measured mean size, and 92% of the 1736 of a power of ten or more had the right sign. The check of ωB97M-V, whose marks were 2 powers of ten, 50% and 85%, was missed. For the 172 with a ligand that we class, like this one, as binding by two donors, the mean error was +2.3, with a standard deviation of 1.8. For the 78 with this case's charges, the mean error was +2.4, with a standard deviation of 1.8. Too few have this ion or this ligand to give an error for those.", "scatter": "Independent searches of one solute's outer waters scatter by about 6 kJ/mol, which here is a standard deviation of about 1.3 in the value.", "log₁₀ K of binding": {"ωB97M-V": 10.1, "PBE0-D3(BJ)": 11.0, "r²SCAN-D4": 10.7, "CCSD(T)": 11.5}, "agreement": "The 4 methods agree in sign, and span 1.4, or 14% of ωB97M-V's value. They share the structures and the model of the water, whose errors aren't in that spread."}, {"model": "with no outer waters", "equation": "[Ru(H₂O)₆]²⁺ + C₂H₇NO ⇌ [Ru(C₂H₇NO)(H₂O)₄]²⁺ + 2 H₂O", "known_error": "Against 553 binding constants that were measured, or follow from measured constants, ωB97M-V's values with no outer waters were 9.3 powers of ten off on average (185% of their mean size), with a mean error of +9.3. The other methods' average misses were: PBE0-D3(BJ) 10.0, r²SCAN-D4 10.1, LC-ωPBE-D3(BJ) 10.4, CCSD(T) 9.1 (on 188). Between like-charged cases that differ only in the ion or the ligand, the 2741 changes were off by 121% of their measured mean size, and 93% of the 1754 of a power of ten or more had the right sign. Within one oxidation state, the 2708 changes were off by 120% of their measured mean size, and 93% of the 1736 of a power of ten or more had the right sign. The check of ωB97M-V, whose marks were 2 powers of ten, 50% and 85%, was missed. For the 172 with a ligand that we class, like this one, as binding by two donors, the mean error was +9.8, with a standard deviation of 4.6. For the 78 with this case's charges, the mean error was +4.3, with a standard deviation of 3.5. Too few have this ion or this ligand to give an error for those.", "log₁₀ K of binding": {"ωB97M-V": 12.2, "PBE0-D3(BJ)": 13.6, "r²SCAN-D4": 13.3, "LC-ωPBE-D3(BJ)": 13.9, "CCSD(T)": 13.6}, "agreement": "The 5 methods agree in sign, and span 1.7, or 14% of ωB97M-V's value. They share the structures and the model of the water, whose errors aren't in that spread.", "in_another_continuum": {"ωB97M-V in C-PCM": 13.3}}], "free_energy's_parts_kJ_per_mol": {"ωB97M-V energy in a vacuum": -102.4, "ωB97M-V SMD solvation": 39.9, "B3LYP-D4 nuclear motion, with spin and symmetry": -7.2, "total with no outer waters": -69.7, "ωB97M-V change to the model with outer waters": 11.8, "total with 12 outer waters": -57.9}, "species": [{"species": "[Ru(H₂O)₆]²⁺", "spin": "singlet", "spins_tried": ["singlet"], "coordination_number": 6, "shape": "octahedral", "bonds_to_the_centre": [{"donor": "H₂O", "B3LYP-D4_lengths_Å": [2.135, 2.136, 2.136, 2.136, 2.136, 2.136], "ωB97M-V_bond_orders": [0.29, 0.29, 0.29, 0.29, 0.29, 0.29]}], "ωB97M-V_charges_e": {"Ru": 0.95, "H₂O, on average": 0.18}, "most_positive_proton": {"on": "O", "ωB97M-V_charge_e": 0.436, "B3LYP-D4_bond_length_Å": 0.972}, "ωB97M-V_levels_eV": {"highest filled": -8.436, "lowest empty": 0.302}, "ωB97M-V_dipole_D": 0.05, "ωB97M-V_SMD_solvation_energy_kJ_per_mol": -910.0, "CCSD_T1_diagnostic": 0.0131, "B3LYP-D4_zero_point_energy_kJ_per_mol": 397.6, "B3LYP-D4_symmetric_stretch_of_the_bonds_to_the_centre_cm⁻¹": 395, "symmetry_number": 24, "searched": {"relaxations by the learned potential": 264, "constitutions ranked by DFT": 4, "forms that DFT began to relax": 5}, "its_clusters_with_outer_waters": [{"hydrogen_bonds_given_to_the_outer_waters": 12, "hydrogen_bonds_taken_from_them": 4, "ωB97M-V_charge_on_them_e": 0.64, "B3LYP-D4_bonds_to_the_centre_Å": {"H₂O": [2.15, 2.151, 2.154, 2.156, 2.156, 2.159]}, "ωB97M-V_chemical_potential_less_that_with_no_outer_waters_kJ_per_mol": -32.8}, {"hydrogen_bonds_given_to_the_outer_waters": 12, "hydrogen_bonds_taken_from_them": 5, "ωB97M-V_charge_on_them_e": 0.59, "B3LYP-D4_bonds_to_the_centre_Å": {"H₂O": [2.145, 2.152, 2.152, 2.159, 2.161, 2.165]}, "ωB97M-V_chemical_potential_less_that_with_no_outer_waters_kJ_per_mol": -34.3}, {"hydrogen_bonds_given_to_the_outer_waters": 12, "hydrogen_bonds_taken_from_them": 5, "ωB97M-V_charge_on_them_e": 0.61, "B3LYP-D4_bonds_to_the_centre_Å": {"H₂O": [2.147, 2.152, 2.154, 2.155, 2.155, 2.16]}, "ωB97M-V_chemical_potential_less_that_with_no_outer_waters_kJ_per_mol": -34.3}]}, {"species": "C₂H₇NO", "spin": "singlet", "the_ligands'_movable_protons_are_on": {"alcohol O": 1}, "most_positive_proton": {"on": "O", "ωB97M-V_charge_e": 0.397, "B3LYP-D4_bond_length_Å": 0.97}, "ωB97M-V_most_negative_donor's_charge_e": -0.72, "ωB97M-V_levels_eV": {"highest filled": -9.259, "lowest empty": 1.244}, "ωB97M-V_dipole_D": 1.69, "ωB97M-V_SMD_solvation_energy_kJ_per_mol": -39.8, "CCSD_T1_diagnostic": 0.0097, "B3LYP-D4_zero_point_energy_kJ_per_mol": 255.5, "symmetry_number": 1, "searched": {"relaxations by the learned potential": 132, "constitutions ranked by DFT": 2, "forms that DFT began to relax": 4}, "its_clusters_with_outer_waters": [{"hydrogen_bonds_given_to_the_outer_waters": 1, "hydrogen_bonds_taken_from_them": 3, "ωB97M-V_charge_on_them_e": -0.17, "ωB97M-V_chemical_potential_less_that_with_no_outer_waters_kJ_per_mol": 5.1}, {"hydrogen_bonds_given_to_the_outer_waters": 2, "hydrogen_bonds_taken_from_them": 3, "ωB97M-V_charge_on_them_e": -0.16, "ωB97M-V_chemical_potential_less_that_with_no_outer_waters_kJ_per_mol": 7.3}, {"hydrogen_bonds_given_to_the_outer_waters": 1, "hydrogen_bonds_taken_from_them": 2, "ωB97M-V_charge_on_them_e": -0.12, "ωB97M-V_chemical_potential_less_that_with_no_outer_waters_kJ_per_mol": 11.8}]}, {"species": "[Ru(C₂H₇NO)(H₂O)₄]²⁺", "spin": "singlet", "spins_tried": ["singlet"], "coordination_number": 6, "shape": "octahedral", "opposite_each_other": ["H₂O and H₂O", "H₂O and alcohol OH of C₂H₇NO", "H₂O and amine N of C₂H₇NO"], "bonds_to_the_centre": [{"donor": "amine N of C₂H₇NO", "B3LYP-D4_lengths_Å": [2.092], "ωB97M-V_bond_orders": [0.45]}, {"donor": "alcohol OH of C₂H₇NO", "B3LYP-D4_lengths_Å": [2.13], "ωB97M-V_bond_orders": [0.3]}, {"donor": "H₂O", "B3LYP-D4_lengths_Å": [2.14, 2.143, 2.143, 2.19], "ωB97M-V_bond_orders": [0.29, 0.29, 0.29, 0.24]}], "ωB97M-V_charges_e": {"Ru": 0.88, "C₂H₇NO": 0.46, "H₂O, on average": 0.17}, "the_ligands'_movable_protons_are_on": {"alcohol O, bound to the centre": 1}, "most_positive_proton": {"on": "O", "ωB97M-V_charge_e": 0.436, "B3LYP-D4_bond_length_Å": 0.971}, "ωB97M-V_levels_eV": {"highest filled": -8.196, "lowest empty": 0.422}, "ωB97M-V_dipole_D": 3.4, "ωB97M-V_SMD_solvation_energy_kJ_per_mol": -848.3, "CCSD_T1_diagnostic": 0.0134, "B3LYP-D4_zero_point_energy_kJ_per_mol": 535.2, "symmetry_number": 1, "searched": {"relaxations by the learned potential": 528, "constitutions ranked by DFT": 24, "forms that DFT began to relax": 9}, "other_forms": [{"form": "[Ru(C₂H₇NO)(H₂O)₅]²⁺", "spin": "singlet", "shape": "octahedral", "donors": {"amine N of C₂H₇NO": 1, "H₂O": 5}, "the_ligands'_movable_protons_are_on": {"alcohol O": 1}, "free_energy_above_it_with_no_outer_waters_kJ_per_mol": {"ωB97M-V": 19.0, "PBE0-D3(BJ)": 17.0, "r²SCAN-D4": 16.0, "LC-ωPBE-D3(BJ)": 22.7}}], "B3LYP-D4_harmonic_wavenumbers_cm⁻¹": "47 93 102 116 121 128 132 136 145 154 171 188 204 273 319 349 377 386 387 392 471 507 522 555 561 566 596 643 685 691 726 736 876 894 1003 1027 1067 1127 1188 1236 1290 1321 1386 1443 1451 1465 1591 1592 1593 1595 1605 3060 3066 3123 3134 3448 3513 3730 3732 3733 3742 3753 3801 3802 3803 3812", "B3LYP-D4_atoms_Å": "Ru 0.000 0.000 0.000; N 0.764 1.837 -0.645; C -0.350 2.819 -0.705; C -1.568 2.151 -1.304; O -1.830 0.968 -0.502; H 1.180 1.737 -1.577; H 1.510 2.209 -0.049; H -0.567 3.150 0.321; H -0.078 3.703 -1.304; H -2.445 2.813 -1.267; H -1.381 1.844 -2.345; O 0.222 -0.736 -1.997; O -0.168 0.768 1.993; O 1.897 -0.877 0.476; O -0.862 -1.905 0.650; H -1.664 -1.811 1.190; H -0.534 -1.260 -2.309; H -0.475 0.116 2.645; H 1.821 -1.657 1.051; H -0.788 1.513 2.070; H 0.994 -1.317 -2.106; H 2.505 -0.279 0.941; H -1.122 -2.487 -0.083; H -2.492 0.412 -0.944", "forms_compared_with_outer_waters": {"about": "Each is from its own search, and as DFT left it. Their free energies are by ωB97M-V and the learned potential's vibrations, and are unsure by about 10 kJ/mol. ", "forms": [{"form": "[Ru(C₂H₇NO)(H₂O)₄]²⁺", "spin": "singlet", "shape": "octahedral", "donors": {"amine N of C₂H₇NO": 1, "alcohol OH of C₂H₇NO": 1, "H₂O": 4}, "the_ligands'_movable_protons_are_on": {"alcohol O, bound to the centre": 1}, "free_energy_kJ_per_mol": 0}, {"form": "[Ru(C₂H₇NO)(H₂O)₅]²⁺", "spin": "singlet", "shape": "octahedral", "donors": {"amine N of C₂H₇NO": 1, "H₂O": 5}, "the_ligands'_movable_protons_are_on": {"alcohol O": 1}, "free_energy_kJ_per_mol": 31}]}, "its_clusters_with_outer_waters": [{"hydrogen_bonds_given_to_the_outer_waters": 10, "hydrogen_bonds_taken_from_them": 4, "ωB97M-V_charge_on_them_e": 0.45, "B3LYP-D4_bonds_to_the_centre_Å": {"amine N of C₂H₇NO": [2.101], "alcohol OH of C₂H₇NO": [2.141], "H₂O": [2.141, 2.16, 2.171, 2.202]}, "ωB97M-V_chemical_potential_less_that_with_no_outer_waters_kJ_per_mol": -32.0}], "the_first_cluster's_B3LYP-D4_atoms_Å": "Ru 0.000 0.000 0.000; N 1.158 1.736 -0.247; C 0.378 2.738 -1.016; C -0.356 2.034 -2.136; O -1.135 0.985 -1.525; H 2.006 1.505 -0.773; H 1.478 2.163 0.625; H -0.345 3.206 -0.331; H 1.028 3.526 -1.426; H -1.026 2.725 -2.670; H 0.351 1.587 -2.854; O 1.265 -0.897 -1.477; O -1.182 0.921 1.571; O 1.131 -0.947 1.577; O -1.296 -1.772 0.178; H -2.205 -1.618 -0.177; H 0.749 -1.316 -2.217; H -1.401 0.218 2.222; H 0.505 -1.215 2.283; H -2.044 1.242 1.208; H 1.736 -1.654 -1.056; H 1.794 -0.342 2.007; H -0.943 -2.581 -0.267; H -1.555 0.385 -2.215; O 2.836 0.843 2.582; H 2.147 1.536 2.752; H 3.252 0.655 3.436; O -2.398 -0.682 -3.091; H -3.055 -0.931 -2.403; H -2.900 -0.302 -3.853; O -3.311 1.511 0.022; H -2.610 1.539 -0.672; H -3.830 2.324 -0.072; O -3.656 0.430 -5.251; H -4.137 -0.206 -5.805; H -4.318 1.101 -5.020; O 4.238 0.043 0.256; H 3.759 0.375 1.045; H 3.542 -0.139 -0.394; O 2.221 -2.966 0.071; H 3.201 -2.989 0.184; H 1.895 -2.361 0.775; O -1.247 -1.490 2.888; H -1.455 -1.872 2.005; H -1.700 -2.031 3.550; O -3.773 -1.097 -0.749; H -4.585 -1.557 -0.490; H -3.851 -0.174 -0.413; O 4.937 -2.629 0.431; H 4.792 -1.652 0.467; H 5.249 -2.872 1.316; O -0.172 -2.271 -3.299; H -1.030 -1.785 -3.279; H -0.266 -2.991 -2.641; O 0.735 2.567 2.748; H 0.467 2.936 3.603; H -0.036 2.046 2.426; O -0.103 -3.912 -1.023; H -0.354 -4.820 -0.797; H 0.801 -3.773 -0.653"}], "notes_on_the_results": {"doubts": ["[Ru(H₂O)₆]²⁺: In a cluster with outer waters: It has an imaginary wavenumber of 140i cm⁻¹, which was counted as real, so it may not be a minimum."]}, "run_times": ["a search by a learned potential (OrbMol-v2, with a cheap continuum), with single points by B3LYP-D4 in C-PCM water in PySCF, 4 runs (3 to 30 atoms): 18 to 368 s each on 8 vCPUs (AMD EPYC).", "relaxation of the likeliest forms by B3LYP-D4 in C-PCM water, in PySCF, 2 runs (19 to 27 atoms): 277 to 709 s each on 8 vCPUs (AMD EPYC).", "a search by a learned potential (OrbMol-v2, with a cheap continuum), with single points and forces by B3LYP-D4 in C-PCM water in PySCF, 3 runs (19 to 30 atoms): 185 to 380 s each on 8 vCPUs (AMD EPYC, Intel Xeon).", "relaxation of the likeliest forms by B3LYP-D4 in C-PCM water, in PySCF, 2 runs (3 to 11 atoms): 17 to 141 s each on 4 vCPUs (AMD EPYC, Intel Xeon).", "vibrations by B3LYP-D4 in C-PCM water, in PySCF, 2 runs (3 to 11 atoms): 5 to 93 s each on 4 vCPUs (AMD EPYC).", "def2-TZVPD single points in PySCF, in four functionals in SMD water, and in ωB97M-V also in C-PCM and a vacuum, 11 runs (3 to 27 atoms): 11 to 982 s each on 4 vCPUs (AMD EPYC, Intel Xeon).", "vibrations by B3LYP-D4 in C-PCM water, in PySCF, 3 runs (19 to 27 atoms): 309 to 1,018 s each on 16 vCPUs (AMD EPYC, Intel Xeon).", "a search of outer waters by a learned potential (OrbMol-v2, with a cheap continuum), 8 runs (47 to 63 atoms): 714 to 1,328 s each on 32 vCPUs (AMD EPYC).", "relaxation with outer waters by B3LYP-D4 in C-PCM water, in PySCF, 8 runs (47 to 63 atoms): 538 to 1,074 s each on 16 vCPUs (AMD EPYC, Intel Xeon).", "vibrations with outer waters by B3LYP-D4 in C-PCM water, in PySCF, 12 runs (47 to 60 atoms): 1,372 to 2,353 s each on 32 vCPUs (AMD EPYC, Intel Xeon).", "def2-TZVPD single points in PySCF, in three functionals in SMD water, 6 runs (47 to 55 atoms): 525 to 1,195 s each on 16 vCPUs (AMD EPYC, Intel Xeon).", "def2-TZVPD single points in PySCF, in three functionals in SMD water, 2 runs (60 to 63 atoms): 711 to 1,047 s each on 32 vCPUs (AMD EPYC)."]}